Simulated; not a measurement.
{"formula": "C4H6FN3Zn", "space_group": "I-42d", "property": "Pockels effect", "method": {"name": "r²SCAN perturbation theory for χ⁽²⁾, the Raman tensors and the Born charges, and r²SCAN+rVV10 finite displacements for the vibrations at Γ, in a clamped cell at 0 K and at low optical frequency", "program": "The DFT code, with our own scripts for combining those by Veithen, Gonze and Ghosez's formula", "known_error": "The error of these figures isn't known, since our tests against measurement counted no such run."}, "notes": ["The groups that contain hydrogen are held in one orientation here. In a real crystal such groups often turn or are disordered, which can average their share of the effect away.", "A direction in square brackets is a lattice vector's.", "The remaining notes are on the crystal's structure and ground state.", "The gap in r²SCAN+rVV10 is typically 20 to 30% too narrow, by our tests."], "caution": "Some of these results are doubtful; see the notes after them.", "structure": {"cell": {"a": 13.33, "c": 6.452}, "sites": [["Zn", "8d", 0.1924, 0.25, 0.125], ["C", "16e", 0.0103, 0.1543, 0.7933], ["C", "16e", 0.0215, 0.7113, 0.2704], ["N", "8d", 0.0411, 0.25, 0.125], ["N", "16e", 0.1165, 0.7259, 0.2186], ["H", "16e", 0.0265, 0.0764, 0.8344], ["H", "16e", 0.0493, 0.6559, 0.5722], ["H", "16e", 0.0789, 0.1849, 0.7275], ["F", "8d", 0.6849, 0.25, 0.125]], "relaxed_in": "r²SCAN+rVV10", "starting_structure": "a measured one from the Crystallography Open Database"}, "values": {"largest_r_pm_per_V": null, "largest_n3r_pm_per_V": null, "largest_n3r_over_the_permittivity_along_the_field_pm_per_V": null}, "ground_state": {"method": "r²SCAN+rVV10", "program": "dft", "energy_above_hull_meV_per_atom": 111, "magnetic_order": "none"}, "notes_on_the_results": {"notes": ["This run failed a check, so its figures are only in these notes, as calculated, and aren't given as values. The polar vibrations' springs are so weak, above all that of the one at 47 cm⁻¹, that an error of 0.06 eV/Å² in the force constants could change the result by more than a quarter. That vibration's kinetic energy is 66% F, 18% C and 11% N.", "The electrons' response keeps r²SCAN's own gap, which is about 5.2 eV on its k-mesh, though a mesh can miss the band edges. The cell is clamped, as above its acoustic resonances, so the part that a piezoelectric strain adds is left out.", "r in pm/V, with its electrons' and its ions' parts in brackets, and x, y and z along a, b and c: r₆₃ = +1.16 (+0.05, +1.12), r₄₁ = −0.37 (+0.05, −0.42), and symmetry gives the rest.", "The largest coefficient for any polarisation of the light and direction of the field is 1.16 pm/V, for light polarised along [110] and a field along c. The clamped permittivity along that field is 3.84.", "Of that coefficient, taken as positive, the electrons give +0.05 pm/V and the ions +1.12. The ions' largest parts come from the vibrations at 47 cm⁻¹ (+1.01 pm/V, with its kinetic energy 66% on F, 18% on C and 11% on N), 254 cm⁻¹ (+0.30 pm/V, with 39% on C, 30% on H and 25% on N) and 194 cm⁻¹ (−0.21 pm/V, with 64% on Zn and 22% on C). With the force constants stiffer by an assumed error of 0.06 eV/Å², the largest r would be about 0.70 pm/V. With them as much softer, it could change far more.", "The electrons' refractive index n at low frequency is 1.605 for light polarised across c and 1.617 along it. A field E changes the refractive index n by −n³rE/2.", "The product n³r reaches 4.81 pm/V, for about the same light and field as r.", "The ratio of n³r to the clamped permittivity along the field reaches 1.25 pm/V, for about the same light and field as r."]}, "run_times": {"this_property": ["r²SCAN DFPT Raman tensors and χ⁽²⁾ with their ground state (60 atoms, 3×3×3 k-mesh, further k-points of its own for the field's response): 3.9 min on 16 vCPUs (Intel Xeon).", "r²SCAN+rVV10 finite-difference Γ-point phonons with their ground state (60 atoms, 24 k-points): 8.5 min on 16 vCPUs (Intel Xeon).", "r²SCAN DFPT permittivity and Born charges with their ground state (60 atoms, 24 k-points, further k-points of its own for the field's response): 24 s on 16 vCPUs (AMD EPYC).", "Together these used 3.4 vCPU-hours."]}}